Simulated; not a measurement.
{"series": "Splitting the dimer of MEtCl2, in the gas", "what_changes": "the central atom, M", "about": "These values are gathered from the members' own records, and the series may have further members that aren't given here. A pair of members is compared in the methods that have both. The methods disagree on it if two put it in opposite orders, each by more than any stated margin, and it's otherwise too close to tell if one is within that margin. Signs are counted likewise. A percentage is null where the mean size is within the margin. Agreement between methods doesn't show that they're right.", "quantities": [{"quantity": "the reaction's enthalpy at 298 K, in kJ/mol", "methods_and_checks": ["Single points, in Gaussian bases, on PBE0-D3(BJ) structures, with shared vibrational and spin–orbit terms. CCSD(T) is in a triple-zeta basis, with MP2's correction to quadruple zeta. A member may never have been made. The check that follows covers only the members that are marked as within it. On 20 measured enthalpies of splitting dimers (halides of Li, Na, K, Al, Ga, In, Sn and Fe, and Al2Me6), ωB97M-V is off by a mean of 5 kJ/mol (3.1%), and passes the marks that were set beforehand."], "members": [{"member": "BEtCl2", "note": "The lowest dimer found is a loose pair, with no bonded bridge.", "ωB97M-V": 16.9, "PBE0-D3(BJ)": 15.1, "r²SCAN-D4": 14.0, "ωB97M(2)": 14.6, "CCSD(T)": 15.1}, {"member": "AlEtCl2", "note": "It's within the check. The dimer is bridged by 2 Cl.", "ωB97M-V": 133.4, "PBE0-D3(BJ)": 137.7, "r²SCAN-D4": 133.3, "ωB97M(2)": 129.8, "CCSD(T)": 129.8}, {"member": "GaEtCl2", "note": "It's within the check. The dimer is bridged by 2 Cl.", "ωB97M-V": 107.4, "PBE0-D3(BJ)": 108.2, "r²SCAN-D4": 109.1, "ωB97M(2)": 107.6, "CCSD(T)": 106.9}, {"member": "InEtCl2", "note": "It's within the check. The dimer is bridged by 2 Cl.", "ωB97M-V": 138.5, "PBE0-D3(BJ)": 134.7, "r²SCAN-D4": 138.7, "ωB97M(2)": 139.5, "CCSD(T)": 138.6}], "agreement": {"margin": 4.0, "all methods": {"on_each_member's_sign": {"agree": 4, "disagree": 0}, "on_each_pair's_order": {"agree": 5, "disagree": 0, "too_close_to_tell": 1}}, "PBE0-D3(BJ) against ωB97M-V": {"on_each_member's_sign": {"agree": 4, "disagree": 0}, "on_each_pair's_order": {"agree": 5, "disagree": 0, "too_close_to_tell": 1}, "mean_difference": -0.125, "mean_absolute_difference_as_percent_of_the_mean_size": 2.7, "mean_absolute_difference_in_changes_between_members_as_percent_of_their_mean_size": 6.9}, "r²SCAN-D4 against ωB97M-V": {"on_each_member's_sign": {"agree": 4, "disagree": 0}, "on_each_pair's_order": {"agree": 6, "disagree": 0}, "mean_difference": -0.275, "mean_absolute_difference_as_percent_of_the_mean_size": 1.2, "mean_absolute_difference_in_changes_between_members_as_percent_of_their_mean_size": 3.6}, "ωB97M(2) against ωB97M-V": {"on_each_member's_sign": {"agree": 4, "disagree": 0}, "on_each_pair's_order": {"agree": 6, "disagree": 0}, "mean_difference": -1.18, "mean_absolute_difference_as_percent_of_the_mean_size": 1.8, "mean_absolute_difference_in_changes_between_members_as_percent_of_their_mean_size": 4.2}, "CCSD(T) against ωB97M-V": {"on_each_member's_sign": {"agree": 4, "disagree": 0}, "on_each_pair's_order": {"agree": 6, "disagree": 0}, "mean_difference": -1.45, "mean_absolute_difference_as_percent_of_the_mean_size": 1.5, "mean_absolute_difference_in_changes_between_members_as_percent_of_their_mean_size": 3.2}}}]}